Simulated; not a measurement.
{"material": "amorphous SiO₂/largely crystalline HfO₂ with an oxide layer of 50% Ta and 50% Y, at 3.6×10¹⁴ cations/cm²", "family": "thinner and thicker dipole layers between amorphous silica and largely crystalline hafnia", "design": {"dopant": "Y", "codopant": "Ta", "share": 50, "cations": 4}, "added_cations_1e14_per_cm2": {"Ta": 1.81, "Y": 1.81}, "method": "Learned potentials made this structure. NEP89 quenched the two films, and PET-MAD relaxed them, and then, with every mass set to 25 u, melted the middle of the stack at 5000 K, held it at 3200 K for 4.5 ps, cooled it to 1400 K in 9 ps and then to 100 K, and relaxed it. r²SCAN at 500 eV (PAW, Γ point, dipole correction) then relaxed it for up to 12 steps, towards 0.12 eV/Å. Atoms tagged 0 stayed where the potentials put them, and those tagged 2 moved as one body. The undoped stacks' and crystalline oxides' values were calculated beforehand in the DFT code, with the same PAW files. A threshold shift is the vacuum step of a blank, which is the same stack with a layer of HfO₂, less this stack's. The blank's layer has as many cations as this one. What HSE06 adds to the blank is taken from a blank with eight. No cell was tested for whether bonds still join the silica to the hafnia.", "check_against_measurements": "At this dose the method failed its check. With La, Al and Y, mean shifts from the blank were 0.165 V off, where predicting no shift gives 0.166, though the three came out in the measured order. From the stack with no layer, which wasn't the check's zero, they were 0.05 V off. The measured values were interpolated or scaled from other doses, and the other elements and quantities are unchecked at this one. Measured with Ta alone, in other stacks: about +0.1 V from a cap of unknown dose (Sato et al., VLSI Symposium 2008). Measured with Y alone, in other stacks: −0.14 V for 0.1 nm of its oxide, and −0.22 V for 0.7 nm (Zheng et al., IEEE Transactions on Electron Devices, 2022).", "limits": "There is no silicon channel, gate metal or fixed charge, and the layer was put at the interface by hand. The potentials have no explicit long-range electrostatics. PET-MAD's energies favour large dipoles more than r²SCAN's do, so it probably exaggerates differences between layers. The slab's free faces can set its gap. The melt's height is fixed by an assumed volume for each oxide, which the added thickness mostly repeats.", "note": "This is one small glass. Its step scatters from glass to glass by 0.6 to 1.2 V, depending on the layer, so only the mean of many is a prediction. A state's shares are as the DFT code divides it among the atoms, and another division would give other shares.", "zero_of_the_shifts": "The blank only adds HfO₂ to HfO₂, which should shift nothing, yet its vacuum step lies 0.21 ± 0.05 V from that of the stack with no layer, for an unknown cause. So the zero of these shifts is unsure by about that much, and those from the blank were mostly more negative than the measured ones. This layer's mean shift is negative from the blank and positive from the stack with no layer, so the calculation doesn't show which way it moves a threshold.", "threshold_shift_of_all_cells_V": {"mean": -0.13, "standard_error": 0.082, "cells": 127, "mean_from_the_stack_with_no_layer": 0.084}, "r2SCAN": {"vacuum_step_hafnia_less_silica_eV": -2.065, "slab_gap_eV": 3.787, "highest_filled_state_shares": {"Si": 0.03, "O": 0.94, "Hf": 0.0, "Ta": 0.0, "Y": 0.02}, "lowest_empty_state_shares": {"Si": 0.01, "O": 0.34, "Hf": 0.13, "Ta": 0.53, "Y": 0.0}, "threshold_shift_V": 0.913, "largest_force_left_eV_per_angstrom": 0.106, "dopants": {"Ta": {"effective_coordination_number": 4.62, "oxygen_bond_angstrom": 1.94, "share_of_its_oxygens_on_Si": 0.45, "share_of_its_oxygens_on_Hf": 0.73}, "Y": {"effective_coordination_number": 4.49, "oxygen_bond_angstrom": 2.197, "share_of_its_oxygens_on_Si": 0.8, "share_of_its_oxygens_on_Hf": 0.4}}, "Si_O_Si_bridges": 41, "oxygens_on_one_Si": 14, "O_O_bonds": 0}, "structure_from_the_learned_potentials": {"cell_angstrom": [10.5, 10.5, 28.0], "elements": "Si O O O O Si O Si O O O O O O O O Si O O O O Si Si O Si Si Si Si O O O O O O O O O Si O O O Si Si O O O Si O Si Si Si Si O O Si O O O O O O O Si Si O O Si Si O Si O O Hf O O O Hf O O Hf O Hf Hf Hf O O O Hf Hf Hf O O O O O O O O O O O Hf O Hf Hf O O O Hf Hf O Hf O Hf O O O O O Hf Hf O O O O O Hf O O O O Hf Hf O Hf O O O O O O O Hf Hf O Ta Ta Y O O O O O Y O O", "tags": "111110011001101000000000011101110111111111001001100110110110101100000001212111111121211212121212122122221121111111212222212221112212211122221222111111111111", "positions_angstrom": [[9.677, 9.022, 11.567], [4.804, 5.728, 11.243], [5.726, 7.692, 16.655], [2.776, 8.122, 11.036], [4.015, 10.411, 10.48], [8.188, 0.898, 6.855], [1.486, 5.811, 5.206], [2.625, 9.756, 11.001], [0.234, 8.016, 10.891], [5.612, 6.841, 7.202], [10.018, 4.666, 8.465], [6.74, 3.942, 11.697], [8.902, 4.254, 13.133], [2.063, 1.444, 7.826], [8.432, 8.876, 10.584], [3.98, 1.221, 5.877], [5.26, 0.381, 6.448], [0.76, 6.857, 7.521], [5.217, 0.581, 8.048], [10.128, 4.132, 5.959], [8.543, 2.496, 7.181], [6.962, 6.324, 8.001], [1.515, 7.2, 6.115], [6.756, 0.891, 6.043], [4.861, 9.972, 9.156], [1.492, 7.019, 10.995], [9.992, 1.627, 10.873], [8.996, 1.288, 14.515], [9.312, 0.175, 5.88], [2.55, 1.897, 13.51], [7.102, 6.521, 12.199], [0.044, 1.043, 13.978], [3.102, 7.544, 6.329], [9.874, 0.127, 11.498], [3.368, 2.978, 15.639], [6.176, 2.893, 15.469], [6.232, 9.443, 9.757], [8.038, 3.174, 12.348], [1.579, 10.28, 9.915], [10.326, 1.616, 9.293], [6.745, 5.628, 9.502], [2.674, 3.325, 14.2], [1.259, 4.335, 5.919], [4.125, 8.691, 8.463], [1.521, 5.947, 9.77], [7.865, 5.227, 7.135], [2.407, 1.551, 6.195], [8.62, 10.296, 15.27], [6.848, 6.758, 13.785], [0.943, 5.465, 8.342], [9.067, 4.085, 7.214], [7.693, 9.139, 9.179], [1.989, 10.242, 12.421], [0.387, 9.993, 7.745], [4.686, 8.04, 15.397], [0.798, 2.131, 11.689], [1.448, 0.438, 5.499], [7.988, 1.776, 13.299], [1.098, 4.427, 16.99], [7.754, 7.709, 8.434], [8.716, 2.557, 10.993], [8.077, 10.421, 8.2], [6.358, 5.438, 11.104], [1.27, 1.146, 12.904], [0.643, 8.482, 5.562], [5.111, 9.277, 6.123], [0.287, 9.986, 6.122], [4.492, 8.036, 7.007], [2.027, 2.975, 5.462], [0.948, 0.635, 8.746], [1.867, 4.512, 7.422], [1.373, 4.191, 14.326], [8.563, 9.886, 21.256], [9.684, 8.648, 13.177], [4.682, 9.879, 22.742], [6.033, 2.872, 18.692], [10.491, 1.026, 18.702], [6.517, 1.047, 17.075], [1.257, 1.2, 17.08], [2.076, 6.268, 16.656], [6.172, 6.48, 18.87], [4.673, 8.014, 18.65], [0.729, 1.124, 22.353], [2.501, 9.972, 17.046], [7.448, 1.137, 20.973], [8.805, 6.433, 19.06], [3.556, 6.83, 15.157], [5.98, 1.132, 22.366], [7.501, 6.441, 17.368], [3.32, 6.37, 21.262], [3.647, 9.829, 19.076], [1.874, 9.872, 22.78], [8.871, 9.772, 19.133], [4.683, 6.374, 22.744], [0.812, 2.875, 18.949], [1.875, 6.369, 22.78], [0.936, 9.671, 18.562], [7.128, 6.386, 22.794], [1.878, 2.871, 22.78], [0.799, 6.519, 18.306], [4.733, 4.63, 20.778], [0.731, 8.123, 22.357], [4.729, 1.127, 20.781], [0.73, 4.622, 22.356], [2.396, 2.839, 17.498], [3.964, 9.453, 15.636], [4.686, 2.882, 22.735], [3.772, 4.881, 17.038], [7.572, 2.858, 17.218], [10.177, 8.11, 18.736], [0.353, 6.762, 15.425], [5.144, 0.96, 18.638], [3.654, 6.295, 19.227], [10.178, 4.604, 18.595], [9.976, 1.136, 20.769], [3.534, 3.073, 19.132], [9.98, 8.131, 20.773], [4.733, 8.122, 20.784], [9.933, 9.886, 22.727], [5.979, 4.632, 22.368], [8.566, 6.386, 21.262], [2.931, 7.943, 17.447], [7.451, 8.134, 20.976], [7.129, 2.883, 22.788], [7.125, 9.883, 22.785], [8.911, 1.196, 17.589], [4.978, 4.704, 18.736], [6.175, 9.592, 18.577], [2.202, 1.122, 20.965], [9.934, 6.38, 22.735], [8.84, 4.875, 16.977], [8.564, 2.886, 21.257], [3.319, 9.873, 21.263], [8.112, 7.021, 14.797], [7.791, 10.069, 17.364], [3.941, 4.249, 13.703], [9.977, 4.634, 20.772], [2.206, 8.121, 20.972], [7.45, 4.639, 20.978], [2.202, 4.622, 20.967], [8.688, 3.234, 19.023], [9.936, 2.882, 22.729], [5.982, 8.129, 22.371], [3.318, 2.874, 21.258], [1.67, 6.249, 12.364], [5.032, 4.243, 15.444], [9.855, 8.403, 15.07], [3.702, 6.338, 12.877], [5.608, 7.898, 13.996], [0.807, 9.274, 15.758], [3.703, 1.13, 17.337], [8.871, 8.188, 16.991], [6.059, 5.471, 14.402], [9.901, 4.643, 14.907], [8.973, 2.574, 15.535], [6.315, 4.794, 17.021]]}, "structure_after_r2SCAN": {"cell_angstrom": [10.5, 10.5, 28.0], "elements": "Si O O O O Si O Si O O O O O O O O Si O O O O Si Si O Si Si Si Si O O O O O O O O O Si O O O Si Si O O O Si O Si Si Si Si O O Si O O O O O O O Si Si O O Si Si O Si O O Hf O O O Hf O O Hf O Hf Hf Hf O O O Hf Hf Hf O O O O O O O O O O O Hf O Hf Hf O O O Hf Hf O Hf O Hf O O O O O Hf Hf O O O O O Hf O O O O Hf Hf O Hf O O O O O O O Hf Hf O Ta Ta Y O O O O O Y O O", "tags": "111110011001101000000000011101110111111111001001100110110110101100000001212111111121211212121212122122221121111111212222212221112212211122221222111111111111", "positions_angstrom": [[9.702, 9.173, 11.509], [4.889, 5.952, 11.223], [5.832, 8.099, 16.489], [2.769, 8.163, 11.041], [4.027, 10.44, 10.474], [8.188, 0.898, 6.855], [1.486, 5.811, 5.206], [2.64, 9.8, 10.994], [0.238, 8.108, 10.882], [5.612, 6.841, 7.202], [10.018, 4.666, 8.465], [6.804, 4.126, 11.708], [8.98, 4.562, 13.038], [2.063, 1.444, 7.826], [8.45, 8.966, 10.561], [3.98, 1.221, 5.877], [5.26, 0.381, 6.448], [0.76, 6.857, 7.521], [5.217, 0.581, 8.048], [10.128, 4.132, 5.959], [8.543, 2.496, 7.181], [6.962, 6.324, 8.001], [1.515, 7.2, 6.115], [6.756, 0.891, 6.043], [4.861, 9.972, 9.156], [1.456, 7.066, 10.994], [10.059, 1.769, 10.822], [9.173, 1.595, 14.418], [9.312, 0.175, 5.88], [2.777, 2.027, 13.349], [7.213, 6.746, 12.109], [0.205, 1.282, 13.888], [3.102, 7.544, 6.329], [9.85, 0.283, 11.456], [3.501, 3.263, 15.481], [6.358, 3.267, 15.261], [6.223, 9.416, 9.752], [8.16, 3.427, 12.289], [1.574, 10.286, 9.918], [10.33, 1.649, 9.239], [6.778, 5.648, 9.489], [2.791, 3.481, 14.021], [1.259, 4.335, 5.919], [4.125, 8.691, 8.463], [1.492, 5.975, 9.784], [7.865, 5.227, 7.135], [2.407, 1.551, 6.195], [8.762, 10.633, 15.175], [6.91, 7.08, 13.668], [0.943, 5.465, 8.342], [9.067, 4.085, 7.214], [7.688, 9.146, 9.162], [2.037, 10.328, 12.412], [0.387, 9.993, 7.745], [4.805, 8.453, 15.225], [0.945, 2.203, 11.551], [1.448, 0.438, 5.499], [8.14, 2.037, 13.224], [1.259, 4.841, 16.824], [7.754, 7.709, 8.434], [8.884, 2.827, 10.952], [8.077, 10.421, 8.2], [6.428, 5.608, 11.092], [1.435, 1.31, 12.82], [0.643, 8.482, 5.562], [5.111, 9.277, 6.123], [0.287, 9.986, 6.122], [4.492, 8.036, 7.007], [2.027, 2.975, 5.462], [0.948, 0.635, 8.746], [1.867, 4.512, 7.422], [1.369, 4.111, 14.137], [8.731, 10.299, 21.079], [9.724, 8.843, 13.125], [4.85, 10.292, 22.565], [6.185, 3.276, 18.51], [10.633, 1.418, 18.534], [6.662, 1.444, 16.905], [1.39, 1.588, 16.912], [2.27, 6.673, 16.586], [6.323, 6.87, 18.668], [4.842, 8.423, 18.478], [0.896, 1.537, 22.176], [2.654, 10.38, 16.896], [7.616, 1.55, 20.796], [8.959, 6.825, 18.88], [3.636, 7.272, 15.014], [6.147, 1.545, 22.19], [7.644, 6.804, 17.139], [3.488, 6.783, 21.085], [3.809, 10.238, 18.918], [2.041, 10.285, 22.604], [9.021, 10.159, 18.963], [4.85, 6.786, 22.567], [0.952, 3.272, 18.777], [2.042, 6.782, 22.604], [1.083, 10.069, 18.412], [7.295, 6.798, 22.618], [2.045, 3.283, 22.603], [0.962, 6.919, 18.192], [4.9, 5.042, 20.602], [0.898, 8.535, 22.181], [4.896, 1.54, 20.604], [0.897, 5.035, 22.18], [2.515, 3.233, 17.342], [4.087, 9.868, 15.476], [4.853, 3.294, 22.559], [3.915, 5.237, 16.845], [7.732, 3.249, 17.042], [10.323, 8.508, 18.576], [0.515, 7.092, 15.326], [5.298, 1.367, 18.473], [3.794, 6.686, 19.022], [10.32, 5.015, 18.424], [10.143, 1.549, 20.592], [3.678, 3.499, 18.961], [10.147, 8.544, 20.597], [4.9, 8.534, 20.607], [10.1, 10.298, 22.55], [6.147, 5.045, 22.192], [8.733, 6.798, 21.085], [3.076, 8.377, 17.32], [7.618, 8.546, 20.799], [7.296, 3.296, 22.612], [7.293, 10.296, 22.609], [9.032, 1.585, 17.463], [5.139, 5.103, 18.55], [6.315, 9.994, 18.418], [2.369, 1.535, 20.788], [10.102, 6.793, 22.558], [8.99, 5.24, 16.805], [8.731, 3.299, 21.081], [3.486, 10.286, 21.086], [8.127, 7.268, 14.769], [7.921, 10.462, 17.199], [3.963, 4.523, 13.546], [10.145, 5.047, 20.596], [2.374, 8.533, 20.795], [7.618, 5.052, 20.801], [2.37, 5.034, 20.79], [8.84, 3.642, 18.862], [10.104, 3.295, 22.552], [6.149, 8.542, 22.194], [3.486, 3.286, 21.082], [1.665, 6.341, 12.387], [5.121, 4.535, 15.266], [10.006, 8.71, 14.999], [3.742, 6.633, 12.781], [5.743, 8.295, 13.844], [0.942, 9.623, 15.639], [3.843, 1.534, 17.207], [9.017, 8.556, 16.842], [5.974, 5.86, 14.207], [10.081, 4.972, 14.741], [9.152, 2.904, 15.406], [6.446, 5.171, 16.811]]}, "run_times": ["melt and quench of 2 cells with the learned potential PET-MAD, 64 runs (156 atoms): 2,221 to 5,518 s each on 4 vCPUs (AMD EPYC, Intel Xeon).", "r²SCAN relaxation, 127 runs (156 atoms): 96 to 543 s each on 16 vCPUs (AMD EPYC, Intel Xeon).", "HSE06 single point, 4 runs (156 atoms): 345 to 803 s each on 16 vCPUs (AMD EPYC, Intel Xeon)."]}